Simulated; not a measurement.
{"material": "rutile TiO₂ with 1 Mg for Ti and 1 interstitial Mg in 8 formula units, in the lowest arrangement found, stress-free", "wanted": "its energy against competing phases", "series": ["rutile TiO₂ with 1 Mg for Ti in 8 formula units, made neutral, in the lowest arrangement found, stress-free: what makes it neutral changes", "rutile TiO₂ with n times 1 Mg for Ti and 1 interstitial Mg, in the lowest arrangement found, stress-free: the share changes", "rutile TiO₂ with 1 M for Ti and 1 interstitial M in 8 formula units, in the lowest arrangement found, stress-free: M changes"], "method": "Plane-wave PAW DFT in VASP 6.6.1 (a patched build, r10 and r13), at 0 K and without spin, in a neutral periodic cell, Ti₇Mg₂O₁₆. It has a cutoff of 600 eV, mostly the GW potentials, a correction for Pulay stress, and 16 k-points, moved a quarter of a step off Γ. The learned potential PET-MAD relaxed all 3 distinct arrangements of the added and missing atoms. It then searched for distortions from 40 shaken starts, and PBEsol relaxed its lowest 3 minima and went on from the lowest. Each functional relaxed the atoms and the lattice itself, and went on downhill wherever a vibration at Γ was unstable, alone or with a strain, whose stiffness was taken from the learned potential. So only distortions with this cell's period were tried. PBEsol had put 2 other forms of the rutile cell, with up to 8.4% less volume, within 24 meV per formula unit of its own, so r²SCAN+rVV10 and the LDA then relaxed them too. Since the functionals then had different forms of the rutile cell, PBEsol relaxed another functional's form too. That gave no minimum of this phase over 0.5 meV per formula unit below the one that each functional already had, which may be such a form itself. Each functional's values are for the lowest minimum of this phase that it reached, to within 0.5 meV per formula unit, and any force constants that it takes from PBEsol are for PBEsol's own relaxation of that form or of its start. Each other phase has its own search and relaxations, in a cell and on a k-mesh of its own. HSE06's energies are for the r²SCAN+rVV10 structures, as PBEsol's on a fine k-mesh plus the hybrid's change from it on a coarse one. For the rutile cell it has the lower of two: on the form that r²SCAN+rVV10 kept, and on that functional's relaxation of the one that PBEsol had chosen.", "definitions": "A formula unit is that of the undoped host, TiO₂, with its share of any added or missing atoms. Energies have no zero-point or thermal part, and no surfaces. A cell's framework is the bonds of the cations on Ti's sites, up to 1.3 times each one's mean length. The cell counts as its phase while it keeps most of the ideal framework's bonds, gains few others, and keeps roughly its shape, so it may be tilted, distorted, or rebuilt around a dopant. Coordinations are Hoppe's effective ones.", "known_errors": ["Against measurements, where the first method is judged by marks that were set beforehand.", "The enthalpy from undoped rutile to anatase, brookite and α-PbO₂-type TiO₂, in r²SCAN+rVV10, PBEsol, the LDA and HSE06: 3 changes are off by 169%, 287%, 240% and 305% of their mean size (mark 50%); the sign is right in 0, 0, 0 and 0 of 3 (mark 100%). That misses.", "Every method here puts undoped anatase, brookite and α-PbO₂-type TiO₂ below rutile, though all three are measured to lie above it.", "In four cases, finer k-meshes moved these energies by up to 1.5 meV per formula unit (6% of that difference), and HSE06's by up to 4 meV (1% of that one).", "A doped cell is one arrangement, and not an average over them. So the arrangement, and the cell's shape, can decide the sign of a change, and of a trend with the share.", "The learned potential slightly favours polar forms. Of the first 135 cells that were searched again from another seed, two ended lower, by 1 and 4 meV per formula unit. "], "doubts": ["Some of these results are doubtful; see the notes after them."], "the anatase phase's energy over the rutile one's, in meV per formula unit": {"r²SCAN+rVV10": -19.2, "PBEsol": -42.1, "LDA": -46.3, "HSE06": -44.9, "methods_agree_on_the_sign": "yes"}, "changes": {"from": "rutile TiO₂, stress-free", "the anatase phase's energy over the rutile one's, in meV per formula unit": {"r²SCAN+rVV10": -14.9, "PBEsol": 20.7, "LDA": -11.7, "HSE06": 46.4, "methods_agree_on_the_sign": "no"}}, "each_phase_in_r²SCAN+rVV10": {"rutile": {"space_group": "Cm", "a_b_c_A": [4.777, 4.615, 2.942], "volume_per_formula_unit_A3": 32.43, "mean_bond_A_and_coordination": {"Ti": [1.942, 5.4], "Mg": [2.014, 5.6]}, "framework's_bonds": {"ideal": 48, "lost": 0, "new": 0}, "largest_shift_from_an_ideal_site_A": 0.3, "HSE06_gap_eV": 3.93}, "anatase": {"space_group": "P1", "a_b_c_A": [3.816, 3.919, 9.309], "volume_per_formula_unit_A3": 34.8, "mean_bond_A_and_coordination": {"Ti": [1.945, 5.7], "Mg": [2.007, 5.4]}, "framework's_bonds": {"ideal": 48, "lost": 0, "new": 0}, "largest_shift_from_an_ideal_site_A": 0.51, "HSE06_gap_eV": 3.59}}, "notes_on_the_results": {"doubts": ["The rutile cell ends in another form in PBEsol than in r²SCAN+rVV10 and the LDA, so their values are for different structures, in which some distances differ by about 1.0 Å or more, even at one volume.", "The functionals end in different forms of the rutile cell, whose framework's bonds number 48 in r²SCAN+rVV10, 44 in PBEsol and 48 in the LDA.", "HSE06's energy for the rutile cell isn't for the form that r²SCAN+rVV10 kept, but for another of that functional's relaxed forms, which HSE06 puts 40 meV per formula unit lower."]}, "run_times": ["a search with the learned potential PET-MAD, 2 runs (25 atoms): 134 to 135 s each on 16 vCPUs (AMD EPYC).", "PBEsol relaxation in VASP, 9 runs (25 atoms): 119 to 593 s each on 16 vCPUs (AMD EPYC, Intel Xeon).", "PBEsol forces on displaced atoms in VASP, 30 runs (25 atoms): 655 to 1,521 s each on 16 vCPUs (AMD EPYC, Intel Xeon).", "r²SCAN+rVV10 relaxation in VASP, 8 runs (25 atoms): 900 to 1,761 s each on 16 vCPUs (AMD EPYC, Intel Xeon).", "PBEsol permittivity and Born charges by perturbation theory in VASP, 4 runs (25 atoms): 508 to 1,215 s each on 16 vCPUs (AMD EPYC).", "r²SCAN+rVV10 forces on displaced atoms in VASP, 17 runs (25 atoms): 429 to 1,151 s each on 16 vCPUs (AMD EPYC, Intel Xeon).", "LDA relaxation in VASP, 5 runs (25 atoms): 282 to 813 s each on 16 vCPUs (AMD EPYC).", "LDA forces on displaced atoms in VASP, 11 runs (25 atoms): 121 to 856 s each on 16 vCPUs (AMD EPYC, Intel Xeon).", "r²SCAN+rVV10 relaxation under constant forces in VASP, 4 runs (25 atoms): 941 to 1,540 s each on 16 vCPUs (AMD EPYC).", "r²SCAN+rVV10 levels on a fine mesh in VASP (25 atoms): 552 s on 16 vCPUs (AMD EPYC).", "PBEsol relaxation under constant forces in VASP, 2 runs (25 atoms): 338 to 357 s each on 16 vCPUs (AMD EPYC).", "PBEsol levels on a fine mesh in VASP, 4 runs (25 atoms): 179 to 400 s each on 16 vCPUs (AMD EPYC, Intel Xeon).", "LDA permittivity and Born charges by perturbation theory in VASP (25 atoms): 980 s on 16 vCPUs (Intel Xeon).", "LDA relaxation under constant forces in VASP, 2 runs (25 atoms): 407 to 442 s each on 16 vCPUs (AMD EPYC).", "LDA levels on a fine mesh in VASP (25 atoms): 153 s on 16 vCPUs (Intel Xeon).", "HSE06 single point in VASP, 3 runs (25 atoms): 443 to 1,600 s each on 32 vCPUs (AMD EPYC, Intel Xeon).", "dielectric-dependent hybrid single point in VASP (25 atoms): 441 s on 32 vCPUs (AMD EPYC)."]}